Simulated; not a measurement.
{"formula": "BaYCuCoO5", "space_group": "P4mm", "property": "infrared spectrum", "method": {"name": "r²SCAN+U (U = 2.3 eV on Co), from the harmonic vibrations at Γ and the Born charges, with those charges from Berry phases, and with the electronic permittivity in HSE06", "program": "dft", "known_error": "In our tests of r²SCAN on 200 measured infrared and Raman lines of 41 crystals, half of the frequencies were within 1.6% and nine in ten within 7%, soft ones worst, but no intensity was compared with a measurement; none of those tests was on a magnet."}, "notes": ["In our tests HSE06's electronic permittivity was 5% below the measured one in MnO, and 7 to 25% below PBEsol+U's in four oxides.", "By symmetry, the optical modes are 2B1, seen in Raman spectra alone; and 6A1 + 8E, seen in both Raman and infrared spectra.", "Only a few kinds of bond are examined in naming a mode's motion, so it may also stretch others.", "The lines are at their harmonic, transverse frequencies. Stability away from Γ wasn't calculated. Intensities are areas, averaged over directions and for a mole of the formula as it's written. A relative one has the largest as 100, and is null where symmetry forbids the line. Brackets give the direction of the field that is absorbed. Only the main shares of the kinetic energy are given.", "The remaining notes are on the crystal's structure and ground state.", "r²SCAN binds monovalent Cu in oxides too weakly against divalent Cu and the metal, by about 0.1 eV for each Cu atom in our test against measurement. So it makes Cu₂O unstable against CuO and Cu, though the real one is stable.", "r²SCAN+U can choose the wrong magnetic order, or give one to a crystal that really has none."], "caution": "The crystal's structure or ground state is in some doubt; see the notes after the results.", "values": {"infrared_active_lines": 14, "strongest_line_cm-1": 334, "its_intensity_km_per_mol": 1644, "total_intensity_km_per_mol": 6517, "highest_polar_longitudinal_frequency_cm-1": 666, "lines": [{"frequency_cm-1": 93, "symmetry": "E (⊥ c)", "relative_intensity": 0, "raman_active": true, "kinetic_energy": "Ba 60%, Y 26%"}, {"frequency_cm-1": 113, "symmetry": "A1 (∥ c)", "relative_intensity": 14, "raman_active": true, "kinetic_energy": "Ba 63%, O 17%"}, {"frequency_cm-1": 135, "symmetry": "E (⊥ c)", "relative_intensity": 2, "raman_active": true, "kinetic_energy": "Cu 47%, O 27%, Co 23%"}, {"frequency_cm-1": 149, "symmetry": "A1 (∥ c)", "relative_intensity": 4, "raman_active": true, "kinetic_energy": "Cu 68%, Co 17%"}, {"frequency_cm-1": 185, "symmetry": "E (⊥ c)", "relative_intensity": 26, "raman_active": true, "kinetic_energy": "Y 49%, Co 30%"}, {"frequency_cm-1": 192, "symmetry": "B1", "relative_intensity": null, "raman_active": true, "kinetic_energy": "O 100%"}, {"frequency_cm-1": 226, "symmetry": "A1 (∥ c)", "relative_intensity": 4, "raman_active": true, "kinetic_energy": "Y 61%, Co 26%"}, {"frequency_cm-1": 263, "symmetry": "E (⊥ c)", "relative_intensity": 25, "raman_active": true, "kinetic_energy": "O 93%"}, {"frequency_cm-1": 319, "symmetry": "A1 (∥ c)", "relative_intensity": 60, "raman_active": true, "kinetic_energy": "O 68%, Co 15%"}, {"frequency_cm-1": 334, "symmetry": "E (⊥ c)", "relative_intensity": 100, "raman_active": true, "kinetic_energy": "O 81%"}, {"frequency_cm-1": 350, "symmetry": "B1", "relative_intensity": null, "raman_active": true, "kinetic_energy": "O 100%"}, {"frequency_cm-1": 372, "symmetry": "E (⊥ c)", "relative_intensity": 51, "raman_active": true, "kinetic_energy": "O 79%, Co 18%"}, {"frequency_cm-1": 465, "symmetry": "A1 (∥ c)", "relative_intensity": 4, "raman_active": true, "kinetic_energy": "O 93%"}, {"frequency_cm-1": 494, "symmetry": "E (⊥ c)", "relative_intensity": 31, "raman_active": true, "kinetic_energy": "O 96%", "motion": "stretches Co–O"}, {"frequency_cm-1": 574, "symmetry": "E (⊥ c)", "relative_intensity": 67, "raman_active": true, "kinetic_energy": "O 88%"}, {"frequency_cm-1": 651, "symmetry": "A1 (∥ c)", "relative_intensity": 8, "raman_active": true, "kinetic_energy": "O 82%, Co 17%", "motion": "stretches Co–O"}]}, "structure": {"cell": {"a": 3.866, "c": 7.622}, "sites": [["Ba", "1a", 0, 0, 0], ["Y", "1a", 0, 0, 0.4782], ["Cu", "1b", 0.5, 0.5, 0.2634], ["Co", "1b", 0.5, 0.5, 0.7228], ["O", "1b", 0.5, 0.5, 0.9567], ["O", "2c", 0.5, 0, 0.2835], ["O", "2c", 0.5, 0, 0.6543]], "relaxed_in": "r²SCAN+U (U = 2.3 eV on Co)", "starting_structure": "a calculated one from the Alexandria database"}, "ground_state": {"method": "r²SCAN+U", "program": "dft", "energy_above_hull_meV_per_atom": 1, "magnetic_order": "antiferromagnetic"}, "notes_on_the_results": {"notes": ["The Born charges, as means over directions and each element's atoms, are 2.70 for Ba, 4.15 for Y, 1.85 for Cu, 2.86 for Co and −2.31 for O. A line's dipole needn't follow from the mean Born charges, since their principal values run from 0.60 to 2.47 for Cu, from 1.79 to 3.40 for Co and from −3.40 to −1.87 for O.", "The remaining notes are on the crystal's structure and ground state.", "One compound that might be among its lowest competing phases, Cu₅Co₁₉O₃₂ (structure by analogy, space group R3m, with 56 atoms in its primitive cell), went uncalculated, so the energy above the hull may be too low.", "The crystal has moments on Cu, which has no U, and in our tests on such compounds the gap in r²SCAN+U was typically a third of HSE06's."]}, "run_times": {"this_property": ["r²SCAN+U finite-difference Γ-point phonons with their ground state (18 atoms, 100 k-points, spin-polarised): 13 min on 16 vCPUs (Intel Xeon).", "r²SCAN+U single point with Berry-phase polarisation, 22 runs (18 atoms, 7×7×7 k-mesh, spin-polarised): 19 s to 2.1 min each on 16 vCPUs, summing to 19 min.", "HSE06 single point (18 atoms, 32 k-points, spin-polarised): 3.4 min on 16 vCPUs (AMD EPYC).", "HSE06 DFPT permittivity and Born charges with their ground state (18 atoms, 32 k-points, further k-points of its own for the field's response, spin-polarised): 4.2 min on 32 vCPUs (AMD EPYC).", "Together these used 12 vCPU-hours."]}}